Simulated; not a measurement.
{"formula": "Ca2Rh3PdGa4", "space_group": "P-4m2", "property": "orbital make-up of the electronic states", "method": {"name": "r²SCAN, with Löwdin's projections of the states", "program": "our DFT code", "known_error": "In our tests on 61 crystals, our DFT code and VASP agreed within 0.05 eV on a centre and 1 point on a share nine times in ten, but another choice of orbitals often changes a share by 10 to 60% of itself, and typically moves a centre by 0.1 eV, or by 0.3 for an early metal's d and 0.7 for a metal's p."}, "notes": ["Our DFT code projects the states on free atoms' orbitals, made orthogonal by Löwdin's method, and our own script averages over energy, so counts and shares are approximate.", "A shell's centre is the mean energy of the middle 80% of its filled states, over all its element's atoms, and its marks are the means around their 10% and 90% points. Its count includes its share of the bonds, so a formally empty shell has one too.", "Energies are from the Fermi level, and states are counted down to −12 eV, or −17 for Ga 4s and Ga 4p. A shell may have gaps between its marks, so its centre is a mean and needn't be a level. Weight in a distant band can pull a mark far out, and the centre too.", "Densities of states are of both spins, and are converged to about 5%, except beside narrow peaks and in dips. Those at the Fermi level are averaged over about 0.1 eV, so beside a steep edge they take in its tail.", "The rest of the states lies in shells that aren't named, such as most elements' outer s, or in no orbital, as between the atoms. Most metals' empty p shells aren't projected on, so their neighbours' counts and shares take in part of that weight.", "The empty d shell of Ca is projected on for the shares, and not for the counts.", "The d shell of Ca is wide enough to take in part of the neighbours' states, so its weight at the Fermi level can be too high."], "structure": {"cell": {"a": 4.23, "c": 10.132}, "sites": [["Ca", "2g", 0, 0.5, 0.2476], ["Rh", "1a", 0, 0, 0], ["Rh", "2g", 0, 0.5, 0.6285], ["Pd", "1b", 0.5, 0.5, 0], ["Ga", "1c", 0.5, 0.5, 0.5], ["Ga", "1d", 0, 0, 0.5], ["Ga", "2g", 0, 0.5, 0.8705]], "relaxed_in": "r²SCAN", "starting_structure": "a calculated one from the Alexandria database"}, "values": {"filled_shells": {"Rh 4d": {"electrons_per_atom": 8.5, "centre_eV": -2.45, "lower_mark_eV": -4.2, "upper_mark_eV": -1.3}, "Pd 4d": {"electrons_per_atom": 9.3, "centre_eV": -3.57, "lower_mark_eV": -4.9, "upper_mark_eV": -2.1}, "Ga 4s": {"electrons_per_atom": 1.2, "centre_eV": -6.83, "lower_mark_eV": -8.6, "upper_mark_eV": -2.5}, "Ga 4p": {"electrons_per_atom": 2.2, "centre_eV": -3.06, "lower_mark_eV": -5.9, "upper_mark_eV": -0.6}}, "states_at_the_fermi_level_per_eV_per_atom": 0.38, "mean_states_per_eV_per_atom_in_ranges_from_the_fermi_level": {"−1.5 to 0 eV": 0.43, "−0.3 to 0 eV": 0.34, "0 to 0.3 eV": 0.39, "0 to 1.5 eV": 0.49}, "shares_at_the_fermi_level_percent": {"Ga 4p": 40, "Rh 4d": 30, "Ca 3d": 13, "Ga 4s": 6, "Pd 4d": 3, "the rest": 9}, "states_at_the_fermi_level_per_eV_per_atom_of_its_element": {"Ca 3d": 0.24, "Rh 4d": 0.38, "Pd 4d": 0.11, "Ga 4s": 0.055, "Ga 4p": 0.38}}, "ground_state": {"method": "r²SCAN", "program": "our DFT code", "energy_above_hull_meV_per_atom": 7, "magnetic_order": "none"}, "notes_on_the_results": {"notes": ["Within 1.5 eV of the Fermi level the density of states, per eV and atom and averaged over about 0.1 eV, is highest (0.74) at −1.30 eV. Within 1.5 eV of the Fermi level it is lowest (0.31) at −0.25 eV."]}, "run_times": {"this_property": ["Our DFT code, r²SCAN single point with density of states, 2 runs (10 atoms, 324 k-points, 1,792-point k-mesh for the density of states): 32 to 35 s each on 16 vCPUs (AMD EPYC).", "Of these, the runs added for the analysis of the shells (methods run: r²SCAN) used 8.5 vCPU-minutes.", "Of these, the runs added for the analysis of the Fermi level (methods run: r²SCAN) used 9.3 vCPU-minutes.", "A calculation may also rest on runs that weren't added for it."]}}